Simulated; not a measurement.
{"formula": "SrZnAl3", "space_group": "I-4m2", "property": "optical response and colour of a metal", "method": {"name": "r²SCAN", "program": "dft", "known_error": "In our tests on 21 metals, its reflectance near 633 nm missed the measured one by 4 percentage points in the median, but by 19 to 28 in copper, TiN and AuAl₂, and in an earlier test by 38 in VN."}, "notes": ["The spectrum is that of independent particles, without local fields or spin–orbit coupling. The free electrons' damping isn't calculated, but taken as 0.1 eV. The transitions between bands are smeared by 0.1 eV, and their lifetimes, which would smooth peaks and dips, are left out.", "A reflectance is a flat surface's at normal incidence, and the colour is that of its mirror reflection in daylight. They and ε are means over polarisations. The film is free-standing and has that mean ε, and the sunlight is AM1.5G. The sphere is far smaller than the wavelength, and a value for a range is a mean over photon energy. The dip is the lowest clear local minimum from 390 to 750 nm, and its place is only rough.", "The lowest plasmon is taken as the first energy at which ε₁ rises through zero with an ε₂ under 2, or under 5 if that zero is sharp. The strongest peak of energy loss can lie far higher. Over 8 eV ε₁ often grazes zero, so the plasmon can be many eV wide, and another zero could have counted. Its energy hasn't been tested against measurement."], "values": {"unscreened_plasma_energy_of_free_electrons_eV": 4.59, "least_unscreened_plasma_energy_over_polarisations_eV": 2.98, "polarisation_of_plasmon_and_onset": "across c", "lowest_plasmon_eV": 12.56, "interband_onset_eV": null, "reflectance_percent": {"450 nm": 61, "550 nm": 57, "633 nm": 57, "650 nm": 57}, "permittivity_at_633_nm": {"ε1": 5.0, "ε2": 30}, "dip_in_reflectance": {"wavelength_nm": 520, "reflectance_percent": 54}, "interband_ε2": {"0.5 eV": 29, "0.75 eV": 40, "1 eV": 24, "1.25 eV": 19, "1.5 eV": 19, "2 eV": 29, "3 eV": 22, "5 eV": 4.3}, "colour_CIELAB": {"L*": 80, "a*": 3, "b*": -4, "C*": 5}, "sunlight_absorbed_by_an_opaque_piece_percent": 41, "daylight_through_a_10_nm_film_percent": 17, "width_of_hyperbolic_range_eV": 0.0, "absorption_of_a_small_sphere_in_water_um2_per_um3": {"400 to 700 nm": 9.8, "700 to 1350 nm": 5.5}, "mean_interband_ε2_from_800_to_2500_nm": 26}, "structure": {"cell": {"a": 4.353, "c": 11.336}, "sites": [["Sr", "2a", 0, 0, 0], ["Zn", "2c", 0, 0.5, 0.25], ["Al", "2d", 0, 0.5, 0.75], ["Al", "4e", 0, 0, 0.3836]], "relaxed_in": "r²SCAN", "starting_structure": "a calculated one from the Alexandria database"}, "ground_state": {"method": "r²SCAN", "program": "dft", "energy_above_hull_meV_per_atom": 45, "magnetic_order": "none"}, "notes_on_the_results": {"notes": ["The free electrons' plasma energy is 4.59 eV (5.2 across c and 3.0 along c). The plasmon is given for light polarised across c, where the crystal conducts best. That polarisation's ε₁ first rises through zero at 1.34 eV, but with an ε₂ of 15 that is too damped to count as a plasmon. The lowest zero that is sharp, or has little loss, is the plasmon at 12.56 eV.", "Up to 8 eV, the mean ε₂ of the transitions between bands has local peaks of 40 at 0.7 eV and 29 at 2.0 eV. For light polarised across c, the ε₂ of the transitions between bands is already over 1 at 0.3 eV, the lowest energy that is looked at, so no onset is given. A clear window, in which it stays under 1 just above the plasmon, is looked for only where the plasmon lies under 5 eV.", "At 633 nm, depending on the polarisation, it reflects 59% across c and 55% along c, a contrast of 4 points.", "Between 0.5 and 5 eV, a small sphere of it in water absorbs with its most prominent peak at 1.34 eV, where its cross-section for each volume is 7.2 μm² per μm³ and ε is 0.11 + 15i for the polarisation that absorbs most. By 5 eV that cross-section has risen further, to 100. The sphere's plasmon needs ε₁ near −3.5 and a small ε₂.", "From 0.40 eV to 1.33 eV, ε₁ is negative for one polarisation and positive for another, and that is the widest of several such stretches. But to count as hyperbolic it has to be larger in size than ε₂ in both, and no such range is 0.05 eV wide. Within that stretch it comes nearest at 1.15 eV, where ε is −9.9 + 18i across c and 14 + 26i along c.", "The remaining notes are on the crystal's structure and ground state.", "The crystal lies 45 meV per atom above another structure of this formula, one built by analogy with a form of SrZnIn₃, in space group I4mm."]}, "run_times": {"this_property": ["r²SCAN single point with independent-particle optics (5 atoms, 576 k-points, 53 bands, k·p interpolation between the k-points): 47 s on 4 vCPUs (Intel Xeon)."]}}